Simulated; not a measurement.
{"formula": "Ba8AuGa2", "space_group": "C2/m", "property": "orbital make-up of the electronic states", "method": {"name": "r²SCAN, with Löwdin's projections of the states", "program": "our DFT code", "known_error": "In our tests on 61 crystals, our DFT code and VASP agreed within 0.05 eV on a centre and 1 point on a share nine times in ten, but another choice of orbitals often changes a share by 10 to 60% of itself, and typically moves a centre by 0.1 eV, or by 0.3 for an early metal's d and 0.7 for a metal's p."}, "notes": ["Our DFT code projects the states on free atoms' orbitals, made orthogonal by Löwdin's method, and our own script averages over energy, so counts and shares are approximate.", "The values leave out spin–orbit coupling."], "caution": "Some of these results are doubtful; see the notes after them.", "structure": {"cell": {"a": 21.399, "b": 5.683, "c": 8.053, "beta": 102.49}, "sites": [["Ba", "4i", 0.0935, 0, 0.429], ["Ba", "4i", 0.1646, 0, 0.9662], ["Ba", "4i", 0.2862, 0, 0.6773], ["Ba", "4i", 0.4576, 0, 0.1944], ["Au", "2a", 0, 0, 0], ["Ga", "4i", 0.308, 0, 0.276]], "relaxed_in": "r²SCAN", "starting_structure": "a calculated one from the Alexandria database"}, "values": {"filled_shells": null, "shares_at_the_fermi_level_percent": null}, "ground_state": {"method": "r²SCAN", "program": "our DFT code", "energy_above_hull_meV_per_atom": 24, "magnetic_order": "none", "kind_of_order_is_decided_in_this_method": false}, "notes_on_the_results": {"notes": ["A run for this analysis departs from the ground state's: a moment differs by 0.42 μB. So one of the two isn't converged, or they are in different states. For that reason its figures, which follow, don't count as the crystal's values. Filled states per atom, of the shells that this analysis covers, with their centre, and in brackets their mean energies around the 10% and the 90% mark: Ba 5p, 6.0 electrons at −14.45 eV (−14.81 to −14.05); Au 5d, 9.9 electrons at −4.39 eV (−4.48 to −4.32); Ga 4s, 1.7 electrons at −5.36 eV (−5.55 to −4.60); Ga 4p, 3.5 electrons at −0.76 eV (−2.85 to −0.21). Energies are from the Fermi level, and states are counted down to −12 eV, or −17 for Ba 5p, Ga 4s and Ga 4p. A shell may have gaps between its marks, and a little weight in a distant band can pull either one far out.", "A run for this analysis departs from the ground state's: a moment differs by 0.42 μB. So one of the two isn't converged, or they are in different states. For that reason its figures, which follow, don't count as the crystal's values. States at the Fermi level, per eV and per atom of each element: Ba 5d 0.669, Au 5d 0.035, Ga 4s 0.016 and Ga 4p 1.075. So the states there are 60% Ba 5d, 24% Ga 4p and 15% in other orbitals. The d shell of Ba is wide enough to take in part of its neighbours' states, so its share can be too high. All the states, of both spins, per eV and atom: 0.812 at the Fermi level. Below it they average 0.781 over 0.3 eV and 0.951 over 1.5 eV, and above it 0.748 and 1.168. Within 1.5 eV of the Fermi level, and averaged over about 0.1 eV, that density is highest (1.61) at +1.35 eV. It is lowest (0.64) at +0.05 eV.", "The remaining notes are on the crystal's structure and ground state.", "The magnetic order is undecided, since the lowest states are too close to rank with confidence. No moments are counted, by the atomic spheres and the net moment, but the run that gives the ground state's energy is spin-polarised, which the real crystal may not be. Its spin density's absolute value adds up to 0.19 μB per atom. Other results here may be for a state without spin.", "In its magnetic order, a distortion shifts atoms by up to 0.01 Å, which is averaged out in the structure that is given."]}, "run_times": {"this_property": ["Our DFT code, r²SCAN single point with density of states, 2 runs (11 atoms, 245 k-points, 1,296-point k-mesh for the density of states, spin-polarised): 46 to 50 min each on 16 vCPUs (AMD EPYC).", "Our DFT code, r²SCAN single point with density of states, 2 runs (11 atoms, 700 k-points, 1,296-point k-mesh for the density of states, spin-polarised): 36 to 38 min each on 32 vCPUs (Intel Xeon).", "Together these used 65 vCPU-hours.", "Of these, the runs added for the analysis of the shells (methods run: r²SCAN) used 33 vCPU-hours.", "Of these, the runs added for the analysis of the Fermi level (methods run: r²SCAN) used 32 vCPU-hours.", "A calculation may also rest on runs that weren't added for it."]}}